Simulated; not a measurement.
{"formula": "Hf5AlSn2", "space_group": "I4/mcm", "property": "relaxed structure and formation energy", "method": {"name": "r²SCAN", "program": "dft", "known_error": "On alloys and other crystals with few anions or none in our tests, it missed measured formation enthalpies by 0.05 eV per atom and volumes by 1.5% on average. Its competing phases and elements may have used one too. Put on one zero, their energies agreed within 0.13 meV per atom in nine of ten, but about one magnetic run in fifty ended in another state."}, "notes": ["A learned potential took the relaxation's first steps, and DFT finished it. No distortion of lower symmetry was looked for, except any that an order of spins or orbitals brings, so the crystal may be unstable against one.", "The values with spin–orbit coupling rest on a further run, with no atom moved. All the others leave it out.", "The hull is built from a list of measured and predicted phases of these elements, in the same method. Most of those were relaxed by a learned potential and then loosely by DFT, which in a few left the potential's cell as it was.", "In our tests the cohesive energies of 22 transition metals missed by 0.4 eV per atom on average, and a compound carries its elements' errors in proportion.", "The states at the Fermi level are averaged over about 0.1 eV.", "A label such as Hf1 counts that element's sites, in the structure's order.", "The formation energy is relative to hcp Hf, fcc Al and grey Sn.", "Our list of phases has no other structure of this formula, so none was compared.", "r²SCAN puts grey tin, the reference for Sn, about 0.1 eV per atom too far below white tin, the metal (against the real difference in Mehl et al., arXiv:2010.07168). So a metal's formation energy can be about 0.1 eV too high for each Sn atom, as our fit to measured intermetallics also finds, with a wide scatter. That changes its energy above the hull only where elemental Sn is a competing phase."], "values": {"formation_energy_eV_per_atom": -0.446, "energy_above_hull_meV_per_atom": 0, "cohesive_energy_eV_per_atom": 5.69, "band_gap_eV": 0.0, "states_at_fermi_level_per_eV_per_atom": 0.83, "unenhanced_sommerfeld_coefficient_mJ_per_K2_per_mol_of_atoms": 1.95, "density_g_per_cm3": 11.44, "volume_Å3_per_atom": 20.99, "magnetic_order": "none", "formation_energy_with_spin_orbit_eV_per_atom": -0.449, "band_gap_with_spin_orbit_eV": 0.0, "states_at_fermi_level_with_spin_orbit_per_eV_per_atom": 0.82, "dimensions_of_bonding": 3, "is_polar": false, "nearest_neighbours_Å": {"Al–Al": 2.76, "Hf–Hf": 2.76, "Hf–Al": 2.88, "Hf–Sn": 2.92}, "neighbours": {"Hf1": "10 Hf (2 at 2.76 and 8 at 3.53 Å) and 4 Sn at 2.92 Å", "Hf2": "2 Al at 2.88 Å, 4 Sn (1 at 2.92, 1 at 2.96 and 2 at 3.21 Å) and 9 Hf at 3.23 to 3.57 Å", "Al": "2 Al at 2.76 Å and 8 Hf at 2.88 Å", "Sn": "10 Hf (4 at 2.92, 2 at 2.96 and 4 at 3.21 Å)"}, "shortest_distances_of_other_pairs_Å": {"Sn–Sn": 3.83}, "lowest_mixture_of_other_formulas": [{"formula": "Hf5Sn3", "space_group": "P6_3/mcm", "share_of_atoms": 0.667, "formation_energy_eV_per_atom": -0.433, "structure_is_from": "the Materials Project"}, {"formula": "Hf4Al3", "space_group": "P6/mmm", "share_of_atoms": 0.292, "formation_energy_eV_per_atom": -0.446, "structure_is_from": "the Materials Project"}, {"formula": "Hf", "share_of_atoms": 0.042}], "energy_above_that_mixture_meV_per_atom": -27}, "structure": {"cell": {"a": 11.034, "c": 5.516}, "sites": [["Hf", "4b", 0, 0.5, 0.25], ["Hf", "16k", 0.0759, 0.2158, 0], ["Al", "4a", 0, 0, 0.25], ["Sn", "8h", 0.1647, 0.6647, 0]], "relaxed_in": "r²SCAN", "before_relaxation": {"source": "a calculated one from the Materials Cloud three-dimensional crystals database, as copied in the data set Massive Atomic Diversity", "space_group": "I4/mcm", "cell": {"a": 10.968, "c": 5.462}, "sites": [["Hf", "4b", 0, 0.5, 0.25], ["Hf", "16k", 0.076, 0.2164, 0], ["Al", "4a", 0, 0, 0.25], ["Sn", "8h", 0.1649, 0.6649, 0]]}}, "notes_on_the_results": {"notes": ["The relaxed crystal is itself among the listed phases, one from our own calculations.", "No lower state came from starting with parallel or opposed spins. The first, coarse run had moments, which died in the relaxation."]}, "run_times": {"relaxation_and_ground_state": ["r²SCAN single point, 2 runs (16 atoms): 20 s (24 k-points, spin-polarised) and 24 s (160 k-points, light settings) on 4 vCPUs (AMD EPYC).", "r²SCAN single point, 9 runs: from 14 s (16 atoms, 160 k-points, spin-polarised, light settings) to 60 s (32 atoms, 80 k-points, spin-polarised, light settings) on 16 vCPUs (AMD EPYC), summing to 4.5 min.", "r²SCAN relaxation, 2 runs (16 atoms, 160 k-points, spin-polarised, 5 steps): 94 s to 2.0 min each on 16 vCPUs.", "r²SCAN single point with band energies (16 atoms, 160 k-points, bands at 82 k-points): 21 s on 16 vCPUs (AMD EPYC).", "r²SCAN single point with density of states (16 atoms, 81 k-points, 648-point k-mesh for the density of states): 18 s on 16 vCPUs (AMD EPYC).", "r²SCAN+SOC single point with density of states (16 atoms, 81 k-points, 648-point k-mesh for the density of states): 68 s on 16 vCPUs (AMD EPYC).", "Together these used 2.7 vCPU-hours."]}}